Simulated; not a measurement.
{"formula": "CaCuScSe3", "space_group": "P2_1/m", "property": "spin–orbit splittings at the band edges", "method": {"name": "r²SCAN with spin–orbit coupling", "program": "dft", "known_error": "In our tests on 11 semiconductors with no atom heavier than tellurium, r²SCAN's split-off energies were typically 5% under the measured ones (in Carrier and Wei, arXiv:cond-mat/0403409), while its gaps are usually too narrow, and its spin splittings have had only one test against measurement (Sakano et al., arXiv:1205.3005)."}, "notes": ["The bands, and so the gap, were made self-consistent with spin–orbit coupling, with no atom moved.", "The crystal has an inversion, which with time reversal keeps every level twofold, so no band's spins are split.", "Coordinates of k are in the reciprocal axes of the conventional cell.", "The remaining notes are on the crystal's structure and ground state.", "r²SCAN puts Cu's and Ag's filled d levels too high, so such a compound's gap is typically 0.6 to 1.1 eV too narrow, and can close."], "values": {"r²SCAN_gap_without_the_coupling_eV": 0.58, "r²SCAN_gap_with_the_coupling_eV": 0.57, "valence_top_at": "Γ", "conduction_bottom_at": "zone-boundary point k = (0, 0, 0.5)", "valence_spin_splitting_meV": 0, "valence_spin_splitting_coefficient_α_eV_Å": 0, "conduction_spin_splitting_meV": 0, "conduction_spin_splitting_coefficient_α_eV_Å": 0}, "structure": {"cell": {"a": 7.959, "b": 3.889, "c": 8.827, "beta": 103.99}, "sites": [["Ca", "2e", 0.1953, 0.25, 0.2491], ["Cu", "2e", 0.0807, 0.25, 0.5837], ["Sc", "2e", 0.6757, 0.25, 0.1671], ["Se", "2e", 0.0969, 0.25, 0.8627], ["Se", "2e", 0.5664, 0.25, 0.8448], ["Se", "2e", 0.7554, 0.25, 0.4798]], "relaxed_in": "r²SCAN", "starting_structure": "a calculated one from the Alexandria database"}, "ground_state": {"method": "r²SCAN", "program": "dft", "energy_above_hull_meV_per_atom": 0, "magnetic_order": "none"}, "notes_on_the_results": {"notes": ["Without the coupling, neither edge is a threefold level that lies clear of the other bands, so no split-off energy is given."]}, "run_times": {"this_property": ["r²SCAN+SOC single point with band energies (12 atoms, 60 k-points, with a search for the band edges over many further k-points): 23 s on 16 vCPUs (AMD EPYC)."]}}